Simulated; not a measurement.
{"formula": "Mg2WPt9", "space_group": "P4/mmm", "property": "electric field gradients and quadrupole couplings", "method": {"name": "r²SCAN", "program": "dft", "known_error": "These runs use's own PAW data, which differ from the ground state's."}, "notes": ["The gradients are for atoms at rest. Vzz is the tensor's principal value of largest size. A coupling is the size of eQVzz/h, for the isotope's tabulated quadrupole moment Q (Stone, IAEA, INDC(NDS)-0833, 2021). A site's number counts its element's sites in the structure's order.", "Spin–orbit coupling is left out, which can move the gradients at and beside W and Pt. In our tests it moved some heavy elements' by next to nothing, and Bi's in Bi₂Se₃ by over half."], "caution": "Some of these results are doubtful; see the notes after them.", "values": {"sites": {"Mg": {"Vzz_1e21_V_per_m2": 0.13, "asymmetry": 0.0, "isotope": "25Mg", "quadrupole_coupling_size_MHz": 0.631, "highest_NQR_line_MHz": 0.189}, "W": {"Vzz_1e21_V_per_m2": 1.65, "asymmetry": 0.0}, "Pt1": {"Vzz_1e21_V_per_m2": -5.94, "asymmetry": 0.0, "Vzz_axis": "along c"}, "Pt2": {"Vzz_1e21_V_per_m2": -8.1, "asymmetry": 0.06, "Vzz_axis": "at right angles to c"}, "Pt3": {"Vzz_1e21_V_per_m2": -5.77, "asymmetry": 0.0, "Vzz_axis": "along c"}, "Pt4": {"Vzz_1e21_V_per_m2": -6.05, "asymmetry": 0.01, "Vzz_axis": "at right angles to c"}}}, "structure": {"cell": {"a": 3.934, "c": 11.779}, "sites": [["Mg", "2g", 0, 0, 0.3386], ["W", "1a", 0, 0, 0], ["Pt", "1c", 0.5, 0.5, 0], ["Pt", "2e", 0, 0.5, 0.5], ["Pt", "2h", 0.5, 0.5, 0.3325], ["Pt", "4i", 0, 0.5, 0.1619]], "relaxed_in": "r²SCAN", "starting_structure": "a calculated one from the Alexandria database"}, "ground_state": {"method": "r²SCAN", "program": "dft", "energy_above_hull_meV_per_atom": 0, "magnetic_order": "none"}, "notes_on_the_results": {"notes": ["At Pt2, a coarser mesh of k-points changes the gradient by 8%.", "By Löwdin's projections in the DFT code, Pt1's d orbitals hold 8.91 electrons, and dxy + dx²−y² − (dxz + dyz)/2 − dz² is −0.10, with z along the axis of Vzz; Pt2's d orbitals hold 9.10 electrons, and dxy + dx²−y² − (dxz + dyz)/2 − dz² is +0.16, with z along the axis of Vzz; Pt4's d orbitals hold 8.97 electrons, and dxy + dx²−y² − (dxz + dyz)/2 − dz² is +0.01, with z along the axis of Vzz. These counts move charge from anions to cations, so they compare only between sites with like neighbours, and to about 0.03 electron. A positive imbalance makes Vzz more positive, but uneven p orbitals, which aren't counted, often outweigh it.", "The gradient at Pt1, Pt2, Pt3 and Pt4 is what is left of large parts that cancel.", "At Mg and W, a coarser mesh of k-points may change the gradient by up to a quarter, or by 0.04 × 10²¹ V/m² where it is small.", "We haven't compared a gradient at W, Pt1, Pt2, Pt3 and Pt4 with measurement, so the known error doesn't cover it."]}, "run_times": {"this_property": ["r²SCAN single point with electric field gradients (12 atoms, 1,014 k-points): 1.9 min on 4 vCPUs (Intel Xeon).", "r²SCAN single point with electric field gradients on a coarser k-mesh as a check (12 atoms, 486 k-points): 37 s on 4 vCPUs (Intel Xeon).", "r²SCAN single point (12 atoms, 486 k-points): 40 s on 4 vCPUs (AMD EPYC).", "Together these used 13 vCPU-minutes."]}}